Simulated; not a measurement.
{"formula": "BaAu4Al8Ge", "space_group": "P4mm", "property": "orbital make-up of the electronic states", "method": {"name": "r²SCAN, with Löwdin's projections of the states", "program": "our DFT code", "known_error": "In our tests on 61 crystals, our DFT code and VASP agreed within 0.05 eV on a centre and 1 point on a share nine times in ten, but another choice of orbitals often changes a share by 10 to 60% of itself, and typically moves a centre by 0.1 eV, or by 0.3 for an early metal's d and 0.7 for a metal's p."}, "notes": ["Our DFT code projects the states on free atoms' orbitals, made orthogonal by Löwdin's method, and our own script averages over energy, so counts and shares are approximate.", "A shell's centre is the mean energy of the middle 80% of its filled states, over all its element's atoms, and its marks are the means around their 10% and 90% points. Its count includes its share of the bonds, so a formally empty shell has one too.", "Energies are from the Fermi level, and states are counted down to −12 eV, or −17 for Ba 5p, Al 3p, Ge 4s and Ge 4p. A shell may have gaps between its marks, so its centre is a mean and needn't be a level. Weight in a distant band can pull a mark far out, and the centre too.", "Densities of states are of both spins, and are converged to about 5%, except beside narrow peaks and in dips. Those at the Fermi level are averaged over about 0.1 eV, so beside a steep edge they take in its tail.", "The rest of the states lies in shells that aren't named, such as most elements' outer s, or in no orbital, as between the atoms. Most metals' empty p shells aren't projected on, so their neighbours' counts and shares take in part of that weight.", "The empty d shell of Ba is projected on for the shares, and not for the counts.", "The d shell of Ba is wide enough to take in part of the neighbours' states, so its weight at the Fermi level can be too high.", "These states are calculated without spin–orbit coupling, which would split Au 5d and Ba 5p."], "values": {"filled_shells": {"Ba 5p": {"electrons_per_atom": 5.9, "centre_eV": -13.55, "lower_mark_eV": -13.8, "upper_mark_eV": -11.9}, "Au 5d": {"electrons_per_atom": 9.5, "centre_eV": -6.06, "lower_mark_eV": -7.2, "upper_mark_eV": -4.7}, "Al 3p": {"electrons_per_atom": 2.2, "centre_eV": -3.81, "lower_mark_eV": -8.4, "upper_mark_eV": -0.6}, "Ge 4s": {"electrons_per_atom": 1.4, "centre_eV": -8.59, "lower_mark_eV": -10.8, "upper_mark_eV": -3.7}, "Ge 4p": {"electrons_per_atom": 3.4, "centre_eV": -2.95, "lower_mark_eV": -6.8, "upper_mark_eV": -0.9}}, "states_at_the_fermi_level_per_eV_per_atom": 0.27, "mean_states_per_eV_per_atom_in_ranges_from_the_fermi_level": {"−1.5 to 0 eV": 0.35, "−0.3 to 0 eV": 0.29, "0 to 0.3 eV": 0.24, "0 to 1.5 eV": 0.21}, "shares_at_the_fermi_level_percent": {"Al 3p": 53, "Ba 5d": 11, "Ge 4p": 7, "Au 5d": 6, "Ge 4s": 1, "the rest": 23}, "states_at_the_fermi_level_per_eV_per_atom_of_its_element": {"Ba 5d": 0.42, "Au 5d": 0.054, "Al 3p": 0.25, "Ge 4s": 0.022, "Ge 4p": 0.25}}, "structure": {"cell": {"a": 4.334, "c": 14.567}, "sites": [["Ba", "1a", 0, 0, 0], ["Au", "1a", 0, 0, 0.2915], ["Au", "1a", 0, 0, 0.6964], ["Au", "1b", 0.5, 0.5, 0.4948], ["Au", "1b", 0.5, 0.5, 0.894], ["Al", "2c", 0.5, 0, 0.196], ["Al", "2c", 0.5, 0, 0.3941], ["Al", "2c", 0.5, 0, 0.5967], ["Al", "2c", 0.5, 0, 0.796], ["Ge", "1b", 0.5, 0.5, 0.0884]], "relaxed_in": "r²SCAN", "starting_structure": "a calculated one, made by putting other elements into a structure from the Materials Project or the Crystallography Open Database and relaxing it with the learned potential PET-OMat"}, "ground_state": {"method": "r²SCAN", "program": "our DFT code", "energy_above_hull_meV_per_atom": 0, "magnetic_order": "none"}, "notes_on_the_results": {"notes": ["Within 1.5 eV of the Fermi level the density of states, per eV and atom and averaged over about 0.1 eV, is highest (0.40) at −1.15 eV. Within 1.5 eV of the Fermi level it is lowest (0.12) at +1.10 eV."]}, "run_times": {"this_property": ["Our DFT code, r²SCAN single point with density of states, 2 runs (14 atoms, 192 k-points, 1,125-point k-mesh for the density of states): 30 to 31 s each on 16 vCPUs (AMD EPYC).", "Of these, the runs added for the analysis of the shells (methods run: r²SCAN) used 8.3 vCPU-minutes.", "Of these, the runs added for the analysis of the Fermi level (methods run: r²SCAN) used 8.0 vCPU-minutes.", "A calculation may also rest on runs that weren't added for it."]}}